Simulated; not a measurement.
{"material": "In₀.₁₂₅Al₀.₃₇₅Ga₀.₅N/In₀.₁₈₇₅Al₀.₈₁₂₅N on ZnO(0001)", "family": "junctions of wurtzite nitrides and oxides", "design": {"substrate": "ZnO", "face": "0001", "first": "In0.125Al0.375Ga0.5N", "second": "In0.1875Al0.8125N"}, "junction": "In₀.₁₂₅Al₀.₃₇₅Ga₀.₅N/In₀.₁₈₇₅Al₀.₈₁₂₅N on ZnO(0001)", "substrate": "ZnO", "face": "0001", "method": "VASP 6.6.1, with our DFT code for larger cells. Each layer is strained to the substrate's lattice and relaxed in r²SCAN+rVV10. Its band edges are HSE06's, plus the shift that spin–orbit coupling gives the valence edge in r²SCAN. A superlattice of the two, relaxed in r²SCAN, lines them up. An alloy's conduction edge is the centre of its lowest unfolded valley. For both layers, our DFT code then relaxed the small cell and several random ones of 256 atoms in r²SCAN+rVV10, under the same strain, and calculated their levels in HSE06. The random cells' mean edges take the place of the small cell's. They are lined up with that cell by the mean potential at their atoms. The two programs' energies are matched at the small cell's highest filled and lowest empty levels, and our DFT code's unfolded weights are scaled to match VASP's in the small cell. The superlattice, the spin–orbit shift and the structures that are shown are the small cell's.", "check_against_measurements": {"summary": "Against ten measured wurtzite junctions, all with GaN or ZnO as one side, changes in the barrier for holes were worse than predicting none. That comes from ScAlN on GaN, which missed a second-hand value (Jin et al., 2020, as quoted by Lonergan et al., 2026) by 0.79 eV. Our DFT code gives the same barrier within 0.01, and the cause is unchecked. Scandium was left out of these rules after that was seen. The other nine missed by 0.07 on average, where their measured barriers average only 0.11 and none is over 0.25, so they miss the bar too. Of four barriers for electrons, two came out at about half the measured value, and one at over twice it. Larger barriers are unchecked, and the gaps weren't scored.", "properties": {"barrier for electrons": {"bar": "missed, with only four measured junctions against the six needed, which were 0.18 eV off on barriers that average 0.33", "least_change_taken_as_resolved": "0.35 eV"}, "barrier for holes": {"bar": "missed, with an error in a change of 0.25 eV, or 0.09 without one junction with scandium, where predicting no change has 0.17 and the bar is half of that", "least_change_taken_as_resolved": "0.35 eV"}}, "failed": {"barrier for holes, counting one junction with scandium, which was then left out of the family": "an error in a change of 0.25 eV, against a bar of 0.09 and 0.17 for predicting no change"}}, "limits": "The atoms are at rest and the interfaces abrupt. Each layer is taken as coherent and uniform, whether or not it could be grown so. This method's gaps are mostly too small, by up to about 0.3 eV in cubic III–V compounds, 0.5 in cubic II–VI ones and 0.9 in ZnO, so it can close a narrow gap that is really open. On this polar face the layers' polarisation gives them fields. The barriers are the steps at the interfaces, without those. In both layers, the small cell lines indium up in a chain, which tends to lift and split its top valence levels. That is why the edges are from larger cells. The splitting and the structures that are shown, the superlattice's too, have the chain, and aren't the random alloy's. The random cells' standard errors are only from the scatter between them, and their edges aren't known to have converged with their size. In both layers, the highest level of some random cells is a tail state with little of Γ's weight, and their band itself lies lower. The line-up is the mean over two cuts of the alloy's cell, of which the first is shown. The check against measurements was made without the larger cells, so it doesn't test that step.", "definition": "A barrier is the step in energy that a carrier meets in passing from the first layer into the second, as the mean of the superlattice's two interfaces. For electrons it is the second layer's conduction edge less the first's, and for holes the first layer's valence edge less the second's.", "barriers_eV": {"HSE06": {"electrons": 0.284, "holes": 0.165}, "HSE06 with spin–orbit coupling": {"electrons": 0.284, "holes": 0.168}}, "alignment_as_calculated": "of type I, with both carriers in the first layer, though its smaller barrier is near enough to zero for the method's error to change the type", "fields_along_0001_in_the_superlattices_layers_MV_per_cm": [-1.4, 2.6], "first_layer": {"material": "In0.125Al0.375Ga0.5N", "cell": "one special quasirandom structure of 32 atoms, and 6 random cells of 256 for its edges", "unstrained_a_by_Vegards_law_A": 3.197, "mean_strain_in_plane_percent": 0.97, "strain_along_growth_axis_percent": -0.29, "mean_tensile_stress_in_plane_GPa": 4.3, "mean_bond_lengths_A": {"Al–N": 1.916, "Ga–N": 1.966, "In–N": 2.103}, "band_gap_eV": {"HSE06": 3.313, "HSE06 with spin–orbit coupling": 3.314}, "standard_errors_of_the_random_cells_mean_eV": {"valence_edge": 0.011, "conduction_edge": 0.004, "gap": 0.012}, "small_cells_HSE06_valleys_above_its_own_conduction_edge_eV": {"Γ": [0.0], "U": [2.08, 2.05, 2.05], "M": [2.86, 2.79, 2.79], "K": [2.86]}, "small_cells_r2SCAN_splitting_of_top_two_valence_bands_by_strain_and_its_low_symmetry_eV": 0.13, "small_cells_own_highest_level_above_the_valence_edge_eV": 0.106, "structure_before_relaxing": {"cell_A": [[6.456, 0.0, 0.0], [-3.228, 5.591, 0.0], [0.0, 0.0, 10.278]], "symbols": ["Al", "N", "Ga", "N", "In", "N", "Ga", "N", "Al", "N", "Ga", "N", "In", "N", "Ga", "N", "Ga", "N", "Ga", "N", "Al", "N", "Al", "N", "Ga", "N", "Ga", "N", "Al", "N", "Al", "N"], "positions_A": [[0.0, 1.864, 1.285], [0.0, 1.864, 3.212], [1.614, 0.932, 3.854], [1.614, 0.932, 0.642], [0.0, 1.864, 6.424], [0.0, 1.864, 8.351], [1.614, 0.932, 8.994], [1.614, 0.932, 5.782], [-1.614, 4.659, 1.285], [-1.614, 4.659, 3.212], [0.0, 3.727, 3.854], [0.0, 3.727, 0.642], [-1.614, 4.659, 6.424], [-1.614, 4.659, 8.351], [0.0, 3.727, 8.994], [0.0, 3.727, 5.782], [3.228, 1.864, 1.285], [3.228, 1.864, 3.212], [4.842, 0.932, 3.854], [4.842, 0.932, 0.642], [3.228, 1.864, 6.424], [3.228, 1.864, 8.351], [4.842, 0.932, 8.994], [4.842, 0.932, 5.782], [1.614, 4.659, 1.285], [1.614, 4.659, 3.212], [3.228, 3.727, 3.854], [3.228, 3.727, 0.642], [1.614, 4.659, 6.424], [1.614, 4.659, 8.351], [3.228, 3.727, 8.994], [3.228, 3.727, 5.782]]}, "structure_after_relaxing": {"cell_A": [[6.456, 0.0, 0.0], [-3.228, 5.591, 0.0], [0.0, 0.0, 10.308]], "symbols": ["Al", "N", "Ga", "N", "In", "N", "Ga", "N", "Al", "N", "Ga", "N", "In", "N", "Ga", "N", "Ga", "N", "Ga", "N", "Al", "N", "Al", "N", "Ga", "N", "Ga", "N", "Al", "N", "Al", "N"], "positions_A": [[-0.017, 1.854, 1.263], [-0.021, 1.851, 3.176], [1.624, 0.938, 3.772], [1.583, 0.914, 0.74], [0.007, 1.868, 6.437], [-0.028, 1.848, 8.569], [1.632, 0.942, 9.094], [1.758, 1.015, 5.7], [-1.631, 4.649, 1.263], [-1.635, 4.647, 3.176], [0.01, 3.733, 3.772], [-0.031, 3.71, 0.74], [-1.607, 4.663, 6.437], [-1.642, 4.643, 8.569], [0.018, 3.738, 9.094], [0.144, 3.81, 5.7], [3.239, 1.87, 1.259], [3.242, 1.872, 3.195], [4.822, 0.92, 3.841], [4.863, 0.944, 0.618], [3.227, 1.863, 6.429], [3.262, 1.883, 8.379], [4.829, 0.924, 9.027], [4.715, 0.859, 5.809], [1.625, 4.665, 1.259], [1.628, 4.667, 3.195], [3.208, 3.716, 3.841], [3.249, 3.739, 0.618], [1.613, 4.659, 6.429], [1.648, 4.679, 8.379], [3.215, 3.72, 9.027], [3.101, 3.654, 5.809]]}}, "second_layer": {"material": "In0.1875Al0.8125N", "cell": "one special quasirandom structure of 32 atoms, and 6 random cells of 256 for its edges", "unstrained_a_by_Vegards_law_A": 3.184, "mean_strain_in_plane_percent": 1.38, "strain_along_growth_axis_percent": -0.49, "mean_tensile_stress_in_plane_GPa": 6.1, "mean_bond_lengths_A": {"Al–N": 1.921, "In–N": 2.114}, "band_gap_eV": {"HSE06": 3.762, "HSE06 with spin–orbit coupling": 3.766}, "standard_errors_of_the_random_cells_mean_eV": {"valence_edge": 0.016, "conduction_edge": 0.004, "gap": 0.017}, "small_cells_HSE06_valleys_above_its_own_conduction_edge_eV": {"Γ": [0.0], "U": [1.77, 1.82, 1.77], "K": [2.34], "M": [2.49, 2.54, 2.49]}, "small_cells_r2SCAN_splitting_of_top_two_valence_bands_by_strain_and_its_low_symmetry_eV": 0.206, "small_cells_own_highest_level_above_the_valence_edge_eV": 0.129, "structure_before_relaxing": {"cell_A": [[6.456, 0.0, 0.0], [-3.228, 5.591, 0.0], [0.0, 0.0, 10.136]], "symbols": ["In", "N", "Al", "N", "Al", "N", "Al", "N", "Al", "N", "Al", "N", "Al", "N", "Al", "N", "In", "N", "Al", "N", "Al", "N", "Al", "N", "Al", "N", "In", "N", "Al", "N", "Al", "N"], "positions_A": [[0.0, 1.864, 1.267], [0.0, 1.864, 3.168], [1.614, 0.932, 3.801], [1.614, 0.932, 0.634], [0.0, 1.864, 6.335], [0.0, 1.864, 8.236], [1.614, 0.932, 8.869], [1.614, 0.932, 5.702], [-1.614, 4.659, 1.267], [-1.614, 4.659, 3.168], [0.0, 3.727, 3.801], [0.0, 3.727, 0.634], [-1.614, 4.659, 6.335], [-1.614, 4.659, 8.236], [0.0, 3.727, 8.869], [0.0, 3.727, 5.702], [3.228, 1.864, 1.267], [3.228, 1.864, 3.168], [4.842, 0.932, 3.801], [4.842, 0.932, 0.634], [3.228, 1.864, 6.335], [3.228, 1.864, 8.236], [4.842, 0.932, 8.869], [4.842, 0.932, 5.702], [1.614, 4.659, 1.267], [1.614, 4.659, 3.168], [3.228, 3.727, 3.801], [3.228, 3.727, 0.634], [1.614, 4.659, 6.335], [1.614, 4.659, 8.236], [3.228, 3.727, 8.869], [3.228, 3.727, 5.702]]}, "structure_after_relaxing": {"cell_A": [[6.456, 0.0, 0.0], [-3.228, 5.591, 0.0], [0.0, 0.0, 10.17]], "symbols": ["In", "N", "Al", "N", "Al", "N", "Al", "N", "Al", "N", "Al", "N", "Al", "N", "Al", "N", "In", "N", "Al", "N", "Al", "N", "Al", "N", "Al", "N", "In", "N", "Al", "N", "Al", "N"], "positions_A": [[-0.0, 1.863, 1.269], [-0.0, 1.862, 3.434], [1.628, 0.906, 3.894], [1.597, 0.786, 0.475], [-0.0, 1.869, 6.324], [-0.0, 1.878, 8.243], [1.606, 0.914, 8.788], [1.616, 0.909, 5.807], [-1.593, 4.68, 1.185], [-1.481, 4.748, 3.12], [0.0, 3.769, 3.828], [0.0, 3.86, 0.563], [-1.601, 4.652, 6.39], [-1.603, 4.647, 8.266], [0.0, 3.741, 8.834], [-0.0, 3.747, 5.752], [3.228, 1.843, 1.214], [3.228, 1.714, 3.359], [4.828, 0.906, 3.894], [4.859, 0.786, 0.475], [3.228, 1.849, 6.386], [3.228, 1.864, 8.291], [4.85, 0.914, 8.788], [4.84, 0.909, 5.807], [1.593, 4.68, 1.185], [1.481, 4.748, 3.12], [3.228, 3.767, 3.817], [3.228, 3.876, 0.599], [1.601, 4.652, 6.39], [1.603, 4.647, 8.266], [3.228, 3.75, 8.828], [3.228, 3.728, 5.954]]}}, "superlattice_before_relaxing": {"cell_A": [[6.456, 0.0, 0.0], [-3.228, 5.591, 0.0], [0.0, 0.0, 30.717]], "symbols": ["Al", "N", "Ga", "N", "In", "N", "Ga", "N", "Al", "N", "Ga", "N", "In", "N", "Ga", "N", "Ga", "N", "Ga", "N", "Al", "N", "Al", "N", "Ga", "N", "Ga", "N", "Al", "N", "Al", "N", "Al", "N", "Ga", "N", "Al", "N", "Ga", "N", "Ga", "N", "Ga", "N", "Ga", "N", "Ga", "N", "In", "N", "Al", "N", "Al", "N", "Al", "N", "Al", "N", "Al", "N", "Al", "N", "Al", "N", "In", "N", "Al", "N", "Al", "N", "Al", "N", "Al", "N", "In", "N", "Al", "N", "Al", "N", "In", "N", "Al", "N", "Al", "N", "Al", "N", "In", "N", "Al", "N", "Al", "N", "In", "N"], "positions_A": [[-0.017, 1.854, 1.263], [-0.021, 1.851, 3.176], [1.624, 0.938, 3.772], [1.583, 0.914, 0.74], [0.007, 1.868, 6.437], [-0.028, 1.848, 8.569], [1.632, 0.942, 9.094], [1.758, 1.015, 5.7], [-1.631, 4.649, 1.263], [-1.635, 4.647, 3.176], [0.01, 3.733, 3.772], [-0.031, 3.71, 0.74], [-1.607, 4.663, 6.437], [-1.642, 4.643, 8.569], [0.018, 3.738, 9.094], [0.144, 3.81, 5.7], [3.239, 1.87, 1.259], [3.242, 1.872, 3.195], [4.822, 0.92, 3.841], [4.863, 0.944, 0.618], [3.227, 1.863, 6.429], [3.262, 1.883, 8.379], [4.829, 0.924, 9.027], [4.715, 0.859, 5.809], [1.625, 4.665, 1.259], [1.628, 4.667, 3.195], [3.208, 3.716, 3.841], [3.249, 3.739, 0.618], [1.613, 4.659, 6.429], [1.648, 4.679, 8.379], [3.215, 3.72, 9.027], [3.101, 3.654, 5.809], [-0.017, 1.854, 11.571], [-0.021, 1.851, 13.484], [1.624, 0.938, 14.08], [1.583, 0.914, 11.048], [-1.631, 4.649, 11.571], [-1.635, 4.647, 13.484], [0.01, 3.733, 14.08], [-0.031, 3.71, 11.048], [3.239, 1.87, 11.567], [3.242, 1.872, 13.503], [4.822, 0.92, 14.149], [4.863, 0.944, 10.926], [1.625, 4.665, 11.567], [1.628, 4.667, 13.503], [3.208, 3.716, 14.149], [3.249, 3.739, 10.926], [-0.0, 1.863, 16.731], [-0.0, 1.862, 18.896], [1.628, 0.906, 19.356], [1.597, 0.786, 15.937], [-0.0, 1.869, 21.786], [-0.0, 1.878, 23.705], [1.606, 0.914, 24.25], [1.616, 0.909, 21.268], [-1.593, 4.68, 16.647], [-1.481, 4.748, 18.582], [-0.0, 3.769, 19.29], [0.0, 3.86, 16.025], [-1.601, 4.652, 21.852], [-1.603, 4.647, 23.728], [-0.0, 3.741, 24.296], [-0.0, 3.747, 21.214], [3.228, 1.843, 16.676], [3.228, 1.714, 18.821], [4.828, 0.906, 19.356], [4.859, 0.786, 15.937], [3.228, 1.849, 21.848], [3.228, 1.864, 23.753], [4.85, 0.914, 24.25], [4.84, 0.909, 21.268], [1.593, 4.68, 16.647], [1.481, 4.748, 18.582], [3.228, 3.767, 19.279], [3.228, 3.876, 16.06], [1.601, 4.652, 21.852], [1.603, 4.647, 23.728], [3.228, 3.75, 24.29], [3.228, 3.728, 21.416], [-0.0, 1.863, 26.901], [-0.0, 1.862, 29.066], [1.628, 0.906, 29.526], [1.597, 0.786, 26.107], [-1.593, 4.68, 26.817], [-1.481, 4.748, 28.752], [-0.0, 3.769, 29.46], [0.0, 3.86, 26.195], [3.228, 1.843, 26.846], [3.228, 1.714, 28.991], [4.828, 0.906, 29.526], [4.859, 0.786, 26.107], [1.593, 4.68, 26.817], [1.481, 4.748, 28.752], [3.228, 3.767, 29.449], [3.228, 3.876, 26.23]]}, "superlattice_after_relaxing": {"cell_A": [[6.456, 0.0, 0.0], [-3.228, 5.591, 0.0], [0.0, 0.0, 30.717]], "symbols": ["Al", "N", "Ga", "N", "In", "N", "Ga", "N", "Al", "N", "Ga", "N", "In", "N", "Ga", "N", "Ga", "N", "Ga", "N", "Al", "N", "Al", "N", "Ga", "N", "Ga", "N", "Al", "N", "Al", "N", "Al", "N", "Ga", "N", "Al", "N", "Ga", "N", "Ga", "N", "Ga", "N", "Ga", "N", "Ga", "N", "In", "N", "Al", "N", "Al", "N", "Al", "N", "Al", "N", "Al", "N", "Al", "N", "Al", "N", "In", "N", "Al", "N", "Al", "N", "Al", "N", "Al", "N", "In", "N", "Al", "N", "Al", "N", "In", "N", "Al", "N", "Al", "N", "Al", "N", "In", "N", "Al", "N", "Al", "N", "In", "N"], "positions_A": [[-0.002, 1.86, 1.239], [-0.007, 1.86, 3.167], [1.629, 0.945, 3.793], [1.578, 0.883, 0.692], [0.002, 1.86, 6.446], [-0.028, 1.845, 8.576], [1.638, 0.945, 9.08], [1.756, 1.017, 5.718], [-1.601, 4.657, 1.326], [-1.608, 4.654, 3.223], [0.021, 3.727, 3.808], [-0.04, 3.722, 0.657], [-1.612, 4.661, 6.431], [-1.643, 4.645, 8.566], [0.022, 3.741, 9.07], [0.145, 3.803, 5.729], [3.237, 1.84, 1.27], [3.243, 1.857, 3.209], [4.831, 0.923, 3.839], [4.882, 0.929, 0.657], [3.231, 1.864, 6.425], [3.267, 1.885, 8.374], [4.828, 0.925, 9.027], [4.717, 0.858, 5.809], [1.605, 4.662, 1.295], [1.618, 4.666, 3.225], [3.214, 3.712, 3.828], [3.271, 3.75, 0.829], [1.619, 4.659, 6.427], [1.654, 4.683, 8.375], [3.216, 3.719, 9.016], [3.102, 3.652, 5.806], [-0.012, 1.866, 11.535], [-0.013, 1.875, 13.44], [1.593, 0.909, 14.035], [1.587, 0.919, 11.032], [-1.627, 4.647, 11.523], [-1.63, 4.641, 13.417], [-0.014, 3.743, 14.077], [-0.029, 3.713, 11.014], [3.231, 1.877, 11.57], [3.227, 1.884, 13.528], [4.85, 0.918, 14.066], [4.856, 0.944, 10.93], [1.619, 4.654, 11.547], [1.616, 4.649, 13.484], [3.23, 3.76, 14.131], [3.245, 3.736, 10.911], [-0.0, 1.865, 16.746], [-0.002, 1.862, 18.909], [1.625, 0.908, 19.373], [1.591, 0.775, 15.957], [-0.003, 1.869, 21.796], [-0.002, 1.879, 23.704], [1.605, 0.914, 24.245], [1.614, 0.91, 21.276], [-1.594, 4.679, 16.681], [-1.481, 4.75, 18.602], [-0.003, 3.768, 19.311], [-0.007, 3.865, 16.049], [-1.605, 4.652, 21.858], [-1.605, 4.647, 23.725], [-0.001, 3.743, 24.292], [-0.002, 3.747, 21.223], [3.218, 1.837, 16.694], [3.224, 1.714, 18.834], [4.824, 0.907, 19.369], [4.855, 0.782, 15.979], [3.226, 1.85, 21.854], [3.227, 1.865, 23.749], [4.847, 0.913, 24.249], [4.838, 0.909, 21.273], [1.584, 4.678, 16.68], [1.474, 4.747, 18.601], [3.225, 3.767, 19.289], [3.225, 3.879, 16.122], [1.6, 4.653, 21.858], [1.602, 4.648, 23.724], [3.226, 3.751, 24.289], [3.226, 3.728, 21.418], [0.001, 1.866, 26.881], [0.004, 1.866, 29.032], [1.622, 0.902, 29.503], [1.597, 0.785, 26.093], [-1.593, 4.68, 26.803], [-1.477, 4.748, 28.726], [-0.005, 3.766, 29.445], [-0.001, 3.862, 26.18], [3.225, 1.842, 26.835], [3.224, 1.714, 28.972], [4.834, 0.909, 29.486], [4.857, 0.785, 26.099], [1.591, 4.678, 26.807], [1.478, 4.743, 28.736], [3.233, 3.77, 29.424], [3.226, 3.875, 26.219]]}, "run_times": ["r²SCAN+rVV10 relaxation of the 32-atom cell in our DFT code, 2 runs (32 atoms): 16 to 24 s each on 16 vCPUs (Intel Xeon).", "HSE06 levels of the 32-atom cell in our DFT code, 2 runs (32 atoms): 43 to 70 s each on 16 vCPUs (Intel Xeon).", "r²SCAN+rVV10 relaxation of a random cell of 256 atoms in our DFT code, 12 runs (256 atoms): 147 to 514 s each on 32 vCPUs (AMD EPYC, Intel Xeon).", "HSE06 levels of a random cell of 256 atoms in our DFT code, 12 runs (256 atoms): 80 to 327 s each on 32 vCPUs (AMD EPYC, Intel Xeon)."]}